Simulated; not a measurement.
{"series": "Guests making the same hops into vacancies of amorphous W₂N, in which only the guest changes", "guest": "V", "host": "amorphous W₂N", "what": "One V atom on a site of W, hopping into a vacancy of that site's element beside it. A real glass needn't diffuse by vacancies, which can close up, above all when it's warm.", "method": "Plane-wave PAW DFT in our DFT code, in neutral cells at the host's own lattice, with a Gaussian smearing of 0.1 eV and no vibrational terms. r²SCAN relaxed the atoms to about 0.025 eV/Å, and ran climbing-image elastic bands to 0.06, at the one k-point (¼, ¼, ¼) and without the program's default test that a top has only one unstable direction. Its energies are single points with a search for lower electronic states, on a shifted 2×2×2 mesh, with a smooth cutoff centred on 510 eV, and are extrapolated to no smearing. PBEsol and RPBE have the same structures, scaled to the host's volume in that functional, with no relaxation or search of their own, so a very low barrier can come out negative. They start from r²SCAN's state, or for a foreign guest from V to Ni afresh, with a moment on it.", "search": "The learned potential PET-MAD-S 1.6 tried 24 random vacancies, each with up to three of its nearest like atoms. 23 stayed open at both ends of a hop with a barrier, and each took its easiest such hop. r²SCAN ran 12 of them for the host's own atom, and these are among those that it confirmed. So they aren't a fair sample of all its sites, and probably favour that atom over a guest. A guest starts from that atom's band. The potential also relaxed three bowed paths for it, and r²SCAN ran the lowest that went another way, if that was about as low. Other neighbours' hops, and the vacancy's way back round the guest, weren't tried.", "definitions": "The substitution energy is that of exchanging a host atom for the guest, with both elements as reservoirs. It and the binding count from any lower state to which the host relaxed once its atom was put back (host_settled_by_eV). A vacancy's formation energy is against its own element too. The binding is positive where the guest makes the vacancy cheaper to form. The barrier is the path's top over its start. The activation over the host's own atom is the guest's barrier, less that atom's on the same hop and less the binding. An element's reference is its crystal, relaxed in each functional: body-centred cubic V; body-centred cubic W. A rate is (kT/h) exp(−barrier/kT), with that prefactor assumed, for a guest that is already at the start. It ignores the hop back, and so is no rate of diffusion. Neighbours lie within 0.45 Å of the sum of the two covalent radii. Charges and volumes are Bader's, and are null where the program warned of unstable basins at or beside the guest, and for Be, whose charges proved erratic. Moments are Hirshfeld's, and in a host that is otherwise no magnet a small one on the cell alone may be an artefact. atoms_near lists those within 3.6 Å of the guest, by their x, y and z from it in Å. band is at the one k-point, and gives each image's distance of the guest from its start in Å, and its energy in eV. Of the other bands, an unfinished one was usually stopped as too high, so its top is no saddle, and one to no well ends under 0.05 eV below its top. band's_warnings are the program's own codes. estimated_change_at_a_relaxed_volume_eV comes from the pressures and the bulk modulus, and isn't included in any value.", "lab_check": "This sort of host hasn't been checked. In metallic glasses, changes between guests in the main method's mean activation over the host's own atom missed those in measured activation energies of diffusion by 105% of their size.", "known_errors": "Sites differ, and one guest's barriers in one host scatter by a median 60% of their mean. A missed path leaves a barrier too high. Twice as many bowed paths from another seed moved 48 barriers by a mean of 0.000 eV (0.0% of their mean size). Going from the one k-point to the mesh moved 1309 barriers of voids and vacancies by a mean of 0.05 eV (5% of their mean size), and a 3×3×3 mesh then moved 16 voids' barriers by a mean of 0.02 eV (1% of their mean size). VASP's r²SCAN, on the same structures, differed from 23 barriers by a mean of 0.005 eV (0.5% of their mean size). The test of a top's order left 13 voids' barriers unchanged, 12 of them in metallic glasses. Three more, in trial cells of nitrides, gave no comparison, as the repeat found a lower start. No larger cell was tried.", "the_host": {"cells": "3 periodic cells with no surface, chosen from four or five for a low energy and no strong Bragg peak, though so small a cell can be partly ordered or demixed. Learned potentials quenched them from the melt (PET-MAD-S 1.6 at about 300 K/ps), with springs to keep hot anions from pairing. The learned PET-MAD-S 1.6 annealed each briefly and kept whichever of 520 or more local disturbances, swaps of unlike atoms among them, lowered it, and r²SCAN relaxed it to about zero stress. Such a glass can still settle further, and a deposited film can be more porous, less pure or crystalline.", "atoms_in_a_cell": {"N": 36, "W": 72}, "in_r²SCAN_without_spin": {"density_g_cm3": 16.05, "one_cell's_rough_bulk_modulus_GPa": 280, "states_at_the_Fermi_level_per_eV_and_atom": 0.44, "mean_Bader_charges_e": {"N": -1.51, "W": 0.76}}}, "over_the_hops": {"on_W_sites": {"substitution_energy_eV": {"count": 4, "mean": {"r²SCAN": -0.68, "PBEsol": -0.57, "RPBE": -0.6}, "r²SCAN's_range": [-1.04, -0.35], "r²SCAN's_standard_error": 0.17, "methods'_agreement_beyond_0.05_eV": {"on_each_member's_sign": {"agree": 4, "disagree": 0}, "on_each_pair's_order": {"agree": 6, "disagree": 0}}}, "binding_to_the_vacancy_eV": {"count": 4, "mean": {"r²SCAN": -0.11, "PBEsol": -0.11, "RPBE": -0.11}, "r²SCAN's_range": [-0.16, -0.08], "r²SCAN's_standard_error": 0.02, "methods'_agreement_beyond_0.05_eV": {"on_each_member's_sign": {"agree": 3, "disagree": 0, "too_close_to_tell": 1}, "on_each_pair's_order": {"agree": 1, "disagree": 0, "too_close_to_tell": 5}}}, "barrier_eV": {"count": 4, "mean": {"r²SCAN": 1.13, "PBEsol": 1.13, "RPBE": 1.07}, "r²SCAN's_range": [0.5, 1.77], "r²SCAN's_standard_error": 0.26, "methods'_agreement_beyond_0.05_eV": {"on_each_member's_sign": {"agree": 4, "disagree": 0}, "on_each_pair's_order": {"agree": 6, "disagree": 0}}}, "activation_over_the_host's_own_atom_eV": {"count": 4, "mean": {"r²SCAN": -0.45, "PBEsol": -0.35, "RPBE": -0.42}, "r²SCAN's_range": [-0.88, -0.16], "r²SCAN's_standard_error": 0.15, "methods'_agreement_beyond_0.05_eV": {"on_each_member's_sign": {"agree": 4, "disagree": 0}, "on_each_pair's_order": {"agree": 5, "disagree": 0, "too_close_to_tell": 1}}}}}, "hops": [{"hop": 1, "cell": 1, "between_sites_of": "W", "barrier_eV": {"r²SCAN": 1.03, "PBEsol": 1.03, "RPBE": 1.02}, "end_over_start_eV": {"r²SCAN": 0.37, "PBEsol": 0.4, "RPBE": 0.43}, "substitution_energy_eV": {"r²SCAN": -1.04, "PBEsol": -0.92, "RPBE": -0.91}, "binding_to_the_vacancy_eV": {"r²SCAN": -0.08, "PBEsol": -0.06, "RPBE": -0.05}, "activation_over_the_host's_own_atom_eV": {"r²SCAN": -0.16, "PBEsol": -0.07, "RPBE": -0.16}, "barrier_of_the_host's_own_atom_eV": {"r²SCAN": 1.27, "PBEsol": 1.15, "RPBE": 1.23}, "vacancy's_formation_energy_with_no_guest_eV": {"r²SCAN": 0.19, "PBEsol": 0.34, "RPBE": 0.08}, "log10_of_the_hop's_rate_per_s": {"100 °C": {"r²SCAN": -1.0, "PBEsol": -1.0, "RPBE": -0.9, "spread": 0.1}, "400 °C": {"r²SCAN": 5.4, "PBEsol": 5.5, "RPBE": 5.5, "spread": 0.1}}, "in_r²SCAN": {"with_no_vacancy": {"distance_from_the_site_Å": 0.0, "neighbours": {"N": {"count": 2, "shortest_Å": 2.08, "mean_Å": 2.16}, "W": {"count": 12, "shortest_Å": 2.48, "mean_Å": 2.94}}, "charge_e": 0.92, "volume_Å³": 9.8, "moment_μB": 0.0}, "at_the_start": {"neighbours": {"N": {"count": 2, "shortest_Å": 2.07, "mean_Å": 2.11}, "W": {"count": 11, "shortest_Å": 2.54, "mean_Å": 2.97}}, "charge_e": 0.95, "volume_Å³": 11.1, "moment_μB": 0.0, "atoms_near": "N -0.54 0.84 1.81; N -0.62 -0.64 -1.95; W -2.01 0.89 -1.27; W 2.51 0.39 -0.48; W 0.91 -1.97 -1.56; W 0.57 2.48 -0.93; W 1.28 1.93 1.58; W 0.30 -0.81 2.73; W -1.37 2.62 0.99; W 1.51 -2.64 1.23; W 0.96 0.44 -3.10; W -2.54 0.17 2.08; N -1.66 -1.59 2.57; W -2.14 -2.09 -1.90"}, "at_the_top": {"neighbours": {"N": {"count": 2, "shortest_Å": 2.17, "mean_Å": 2.2}, "W": {"count": 9, "shortest_Å": 2.66, "mean_Å": 2.95}}, "charge_e": 0.97, "volume_Å³": 12.0, "moment_μB": 1.1, "cell's_moment_μB": 1.0, "moment's_size_in_each_method_μB": {"r²SCAN": 1.1, "PBEsol": 0.0, "RPBE": 0.3}, "atoms_near": "N -0.71 -0.35 2.02; N 0.09 0.43 -2.19; W 1.23 0.49 2.31; W 1.71 -0.80 -1.89; N 0.21 2.18 1.68; W -1.20 1.99 -1.50; W -1.77 1.42 1.72; W -1.41 -1.04 -2.27; N -1.59 -2.30 -0.78; W 0.42 -2.80 -0.79; W 2.36 -1.52 0.94; W 0.11 -2.32 2.45; W 3.08 1.42 -0.68"}, "moving_most_across_the_top": "the guest", "at_the_end": {"neighbours": {"N": {"count": 2, "shortest_Å": 1.92, "mean_Å": 1.96}, "W": {"count": 9, "shortest_Å": 2.68, "mean_Å": 2.96}}, "charge_e": 1.1, "volume_Å³": 11.5, "moment_μB": 1.0, "cell's_moment_μB": 1.0, "moment's_size_in_each_method_μB": {"r²SCAN": 1.0, "PBEsol": 0.0, "RPBE": 0.4}}, "jump_Å": 2.23, "neighbours_left_behind": 7, "other_atoms_that_moved_over_1_Å": [], "band": [[0.0, 0.0], [0.5, 0.43], [0.9, 0.79], [1.4, 1.01], [1.9, 0.49], [2.0, 0.52], [2.2, 0.32]], "moved_with_spin": true, "rise_in_the_cell's_pressure_from_start_to_top_GPa": -0.27, "estimated_change_at_a_relaxed_volume_eV": {"barrier": -0.02}}}, {"hop": 2, "cell": 1, "between_sites_of": "W", "barrier_eV": {"r²SCAN": 1.22, "PBEsol": 1.13, "RPBE": 1.09}, "end_over_start_eV": {"r²SCAN": 0.55, "PBEsol": 0.43, "RPBE": 0.52}, "substitution_energy_eV": {"r²SCAN": -0.44, "PBEsol": -0.34, "RPBE": -0.37}, "binding_to_the_vacancy_eV": {"r²SCAN": -0.16, "PBEsol": -0.14, "RPBE": -0.13}, "activation_over_the_host's_own_atom_eV": {"r²SCAN": -0.4, "PBEsol": -0.34, "RPBE": -0.4}, "barrier_of_the_host's_own_atom_eV": {"r²SCAN": 1.78, "PBEsol": 1.6, "RPBE": 1.62}, "vacancy's_formation_energy_with_no_guest_eV": {"r²SCAN": 1.09, "PBEsol": 1.42, "RPBE": 1.06}, "log10_of_the_hop's_rate_per_s": {"100 °C": {"r²SCAN": -3.6, "PBEsol": -2.4, "RPBE": -1.8, "spread": 1.8}, "400 °C": {"r²SCAN": 4.0, "PBEsol": 4.7, "RPBE": 5.0, "spread": 1.0}}, "in_r²SCAN": {"with_no_vacancy": {"distance_from_the_site_Å": 0.1, "neighbours": {"W": {"count": 12, "shortest_Å": 2.55, "mean_Å": 2.89}}, "charge_e": 0.85, "volume_Å³": 10.6, "moment_μB": 0.0}, "at_the_start": {"neighbours": {"W": {"count": 11, "shortest_Å": 2.46, "mean_Å": 2.89}}, "charge_e": 0.83, "volume_Å³": 11.6, "moment_μB": 0.0, "atoms_near": "W -1.74 1.38 1.06; W 1.88 -1.22 -1.23; W 2.36 0.15 1.45; W 0.76 1.10 -2.46; W -2.10 -1.56 1.05; W 0.70 -2.48 1.39; W -0.46 -0.35 2.90; W 0.65 2.11 2.08; W 0.14 3.02 -0.39; W -0.38 -2.88 -1.04; N 1.97 2.37 -1.14; W -0.80 -0.92 -3.10"}, "at_the_top": {"neighbours": {"N": {"count": 1, "shortest_Å": 2.6, "mean_Å": 2.6}, "W": {"count": 12, "shortest_Å": 2.48, "mean_Å": 3.04}}, "charge_e": 0.88, "volume_Å³": 11.8, "moment_μB": 0.6, "cell's_moment_μB": 0.4, "moment's_size_in_each_method_μB": {"r²SCAN": 0.6, "PBEsol": 0.0, "RPBE": 0.0}, "atoms_near": "W 0.63 -1.21 -2.07; W -0.12 1.12 2.26; N -2.55 -0.07 -0.49; W 2.22 0.88 -1.22; W -0.66 -1.72 2.18; W -1.61 -2.36 -0.28; N -1.28 2.37 -1.19; W -2.67 0.32 1.49; W -2.05 -0.65 -2.27; W 1.04 -3.09 0.08; W 1.61 2.82 0.82; W -1.40 2.97 0.75; W -0.86 1.48 -3.00; W 3.23 -1.36 -0.07; N -2.64 -1.85 1.50"}, "moving_most_across_the_top": "the guest", "at_the_end": {"neighbours": {"N": {"count": 2, "shortest_Å": 2.05, "mean_Å": 2.07}, "W": {"count": 12, "shortest_Å": 2.61, "mean_Å": 2.97}}, "charge_e": 1.05, "volume_Å³": 10.6, "moment_μB": 0.0}, "jump_Å": 2.64, "neighbours_left_behind": 6, "other_atoms_that_moved_over_1_Å": [], "band": [[0.0, 0.0], [0.4, 0.16], [1.0, 0.58], [1.4, 0.94], [1.9, 1.15], [2.4, 0.81], [2.6, 0.45]], "moved_with_spin": true, "rise_in_the_cell's_pressure_from_start_to_top_GPa": 0.14, "estimated_change_at_a_relaxed_volume_eV": {"barrier": 0.01}}}, {"hop": 3, "cell": 2, "between_sites_of": "W", "barrier_eV": {"r²SCAN": 1.77, "PBEsol": 1.96, "RPBE": 1.72}, "end_over_start_eV": {"r²SCAN": 0.34, "PBEsol": 0.72, "RPBE": 0.61}, "substitution_energy_eV": {"r²SCAN": -0.9, "PBEsol": -0.8, "RPBE": -0.84}, "binding_to_the_vacancy_eV": {"r²SCAN": -0.09, "PBEsol": -0.15, "RPBE": -0.11}, "activation_over_the_host's_own_atom_eV": {"r²SCAN": -0.88, "PBEsol": -0.68, "RPBE": -0.83}, "barrier_of_the_host's_own_atom_eV": {"r²SCAN": 2.74, "PBEsol": 2.79, "RPBE": 2.66}, "vacancy's_formation_energy_with_no_guest_eV": {"PBEsol": 0.62, "RPBE": 0.01}, "log10_of_the_hop's_rate_per_s": {"100 °C": {"r²SCAN": -11.0, "PBEsol": -13.6, "RPBE": -10.3, "spread": 3.3}, "400 °C": {"r²SCAN": -0.1, "PBEsol": -1.5, "RPBE": 0.3, "spread": 1.8}}, "in_r²SCAN": {"with_no_vacancy": {"distance_from_the_site_Å": 0.0, "neighbours": {"N": {"count": 2, "shortest_Å": 2.03, "mean_Å": 2.11}, "W": {"count": 11, "shortest_Å": 2.79, "mean_Å": 2.93}}, "charge_e": 1.04, "volume_Å³": 10.7, "moment_μB": 0.5, "cell's_moment_μB": 0.4, "moment's_size_in_each_method_μB": {"r²SCAN": 0.5, "PBEsol": 0.0, "RPBE": 0.0}}, "at_the_start": {"neighbours": {"N": {"count": 2, "shortest_Å": 2.06, "mean_Å": 2.15}, "W": {"count": 11, "shortest_Å": 2.72, "mean_Å": 2.99}}, "charge_e": 1.02, "volume_Å³": 11.3, "moment_μB": 0.7, "cell's_moment_μB": 0.6, "moment's_size_in_each_method_μB": {"r²SCAN": 0.7, "PBEsol": 0.0, "RPBE": 0.0}, "atoms_near": "N -0.77 0.31 -1.89; N -0.12 -1.27 1.83; W 1.77 -1.67 1.20; W -0.18 2.47 1.17; W -1.46 2.07 -1.24; W 2.28 1.16 1.28; W 2.51 -0.72 -1.19; W -2.51 0.47 1.32; W 0.00 -1.38 -2.58; W 0.29 0.40 2.94; W 1.50 2.70 -1.08; W -1.90 -2.13 1.69; N 2.04 -2.71 -0.49; W 0.90 1.15 -3.14; N -3.11 1.74 -0.16"}, "at_the_top": {"neighbours": {"N": {"count": 4, "shortest_Å": 2.03, "mean_Å": 2.19}, "W": {"count": 7, "shortest_Å": 2.63, "mean_Å": 2.95}}, "charge_e": 1.3, "volume_Å³": 10.6, "moment_μB": 0.9, "cell's_moment_μB": 0.9, "moment's_size_in_each_method_μB": {"r²SCAN": 0.9, "PBEsol": 0.0, "RPBE": 0.4}, "atoms_near": "N -1.30 -1.48 0.49; N 1.01 -0.58 1.69; N 0.39 1.30 -1.65; N -0.62 -1.29 -2.11; W -0.84 -0.88 2.33; W -1.39 1.70 1.61; W 1.16 -0.28 -2.51; W 0.34 -2.57 -1.02; N -2.87 0.62 0.31; W -0.28 2.94 -0.94; W 2.96 -0.53 1.29; W 1.22 1.29 2.86; N -1.97 2.92 0.07; N 3.18 -1.61 -0.40"}, "moving_most_across_the_top": "the guest", "at_the_end": {"neighbours": {"N": {"count": 5, "shortest_Å": 2.0, "mean_Å": 2.08}, "W": {"count": 9, "shortest_Å": 2.9, "mean_Å": 3.06}}, "volume_Å³": 9.2, "moment_μB": 1.3, "cell's_moment_μB": 1.3, "moment's_size_in_each_method_μB": {"r²SCAN": 1.3, "PBEsol": 0.2, "RPBE": 0.8}}, "jump_Å": 2.9, "neighbours_left_behind": 8, "other_atoms_that_moved_over_1_Å": [], "band": [[0.0, 0.0], [0.1, 0.25], [0.6, 0.66], [0.2, 0.39], [0.1, 0.08], [0.1, 0.14], [1.1, 1.24], [1.6, 1.77], [2.5, 1.06], [2.8, 0.65], [2.9, 0.4]], "moved_with_spin": true, "rise_in_the_cell's_pressure_from_start_to_top_GPa": 1.01, "estimated_change_at_a_relaxed_volume_eV": {"barrier": 0.02}}}, {"hop": 4, "cell": 3, "between_sites_of": "W", "barrier_eV": {"r²SCAN": 0.5, "PBEsol": 0.39, "RPBE": 0.44}, "end_over_start_eV": {"r²SCAN": -0.07, "PBEsol": -0.05, "RPBE": -0.09}, "substitution_energy_eV": {"r²SCAN": -0.35, "PBEsol": -0.23, "RPBE": -0.28}, "binding_to_the_vacancy_eV": {"r²SCAN": -0.09, "PBEsol": -0.07, "RPBE": -0.13}, "activation_over_the_host's_own_atom_eV": {"r²SCAN": -0.34, "PBEsol": -0.32, "RPBE": -0.31}, "barrier_of_the_host's_own_atom_eV": {"r²SCAN": 0.93, "PBEsol": 0.78, "RPBE": 0.89}, "vacancy's_formation_energy_with_no_guest_eV": {"PBEsol": 1.9, "RPBE": 1.42}, "log10_of_the_hop's_rate_per_s": {"100 °C": {"r²SCAN": 6.2, "PBEsol": 7.7, "RPBE": 6.9, "spread": 1.5}, "400 °C": {"r²SCAN": 9.4, "PBEsol": 10.3, "RPBE": 9.8, "spread": 0.9}}, "in_r²SCAN": {"with_no_vacancy": {"distance_from_the_site_Å": 0.0, "neighbours": {"W": {"count": 12, "shortest_Å": 2.58, "mean_Å": 2.91}}, "charge_e": 0.81, "volume_Å³": 11.2, "moment_μB": 0.0}, "at_the_start": {"neighbours": {"W": {"count": 9, "shortest_Å": 2.55, "mean_Å": 2.8}}, "charge_e": 0.77, "volume_Å³": 11.7, "moment_μB": 0.0, "atoms_near": "W 1.82 -1.42 1.08; W -0.61 -2.47 -0.19; W 1.39 2.16 0.06; W -1.93 -0.80 1.79; W 0.18 1.47 -2.33; W -1.44 1.88 1.46; W -0.98 -0.90 -2.57; W 2.64 -0.05 -1.25; N -0.03 3.14 -1.13; W -0.16 0.33 3.36; N -2.70 2.26 -0.70"}, "at_the_top": {"neighbours": {"N": {"count": 1, "shortest_Å": 2.15, "mean_Å": 2.15}, "W": {"count": 10, "shortest_Å": 2.57, "mean_Å": 3.0}}, "charge_e": 0.96, "volume_Å³": 11.2, "moment_μB": 0.0, "atoms_near": "N -1.50 1.52 -0.23; W -0.45 1.57 1.98; W -0.02 -1.26 -2.27; W 1.13 1.23 -2.00; W 0.23 -2.60 0.25; W -1.05 -1.13 2.24; W 2.24 1.73 0.46; N 0.88 2.80 -0.70; N -3.27 -0.56 -0.52; W 3.35 -0.31 -0.82; W -2.55 -2.37 0.10; W -1.08 3.05 -1.47; W 2.65 -1.96 1.36; N 0.05 -3.14 -1.74"}, "moving_most_across_the_top": "the guest", "at_the_end": {"neighbours": {"N": {"count": 2, "shortest_Å": 1.94, "mean_Å": 1.95}, "W": {"count": 9, "shortest_Å": 2.62, "mean_Å": 2.94}}, "charge_e": 1.17, "volume_Å³": 10.9, "moment_μB": 0.0}, "jump_Å": 2.28, "neighbours_left_behind": 4, "other_atoms_that_moved_over_1_Å": [], "band": [[0.0, 0.0], [0.5, 0.15], [0.5, 0.15], [0.0, 0.0], [0.4, 0.32], [1.1, 0.49], [1.5, 0.35], [2.0, -0.06], [2.0, -0.28], [2.1, -0.09], [2.3, -0.04]], "band's_warnings": ["neb_end_point"], "moved_with_spin": true, "rise_in_the_cell's_pressure_from_start_to_top_GPa": -0.44, "estimated_change_at_a_relaxed_volume_eV": {"barrier": -0.03}}}], "run_times": ["r²SCAN relaxations and elastic bands in our DFT code, for a hop into a vacancy, 4 runs (107 atoms): 28 to 108 s each on one H200.", "searches for lower electronic states, and single points in r²SCAN, PBEsol and RPBE, in our DFT code, 7 runs (107 to 108 atoms): 32 to 92 s each on one H200.", "a search for paths on the learned potential PET-MAD-S 1.6, 4 runs (107 atoms): 298 to 488 s each on 4 vCPUs (AMD EPYC, Intel Xeon).", "r²SCAN relaxations and elastic bands in our DFT code, for a hop into a vacancy, 4 runs (107 atoms): 1,601 to 6,177 s each on 16 vCPUs (AMD EPYC, Intel Xeon).", "searches for lower electronic states, and single points in r²SCAN, PBEsol and RPBE, in our DFT code (107 atoms): 85 s on one H100.", "r²SCAN relaxations in our DFT code, of a guest on the host's site, 4 runs (108 atoms): 176 to 452 s each on 8 vCPUs (AMD EPYC).", "searches for lower electronic states, and single points in r²SCAN, PBEsol and RPBE, in our DFT code, 7 runs (107 to 108 atoms): 938 to 3,865 s each on 16 vCPUs (AMD EPYC, AMD EPYC 9755, Intel Xeon, Intel Xeon 6975P-C).", "r²SCAN relaxation of an element's crystal in our DFT code, 2 runs (1 atoms): 9 to 10 s each on 8 vCPUs (AMD EPYC).", "PBEsol relaxation of an element's crystal in our DFT code, 2 runs (1 atoms): 7 to 8 s each on 8 vCPUs (AMD EPYC).", "RPBE relaxation of an element's crystal in our DFT code, 2 runs (1 atoms): 8 s each on 8 vCPUs (AMD EPYC)."]}